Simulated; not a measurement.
{"formula": "K4Pu3HfTe8", "space_group": "R-3m", "property": "Bader charges", "method": {"name": "r²SCAN+rVV10, with Bader's analysis of the density", "program": "our DFT code", "known_error": "In our tests on over 100 crystals, our DFT code's and VASP's mean charges of an element differed by 0.01 e in the median, and by about 0.3 e at most, in perchlorates, where our DFT code's match a calculation with all the electrons."}, "notes": ["A Bader charge is not an oxidation state: in a salt it's usually smaller, and in an alloy it also counts how the atoms share the space.", "Our own script averages the atoms' charges, and gives any maximum of the density on a bond between two like atoms of a non-metal or metalloid to those atoms.", "Electrons between the atoms, as in an electride, count as an atom's unless the density has a maximum there.", "The values leave out spin–orbit coupling.", "The remaining notes are on the crystal's structure and ground state.", "A partly filled 5f shell has several states in r²SCAN, and a calculation can end in one that is up to 0.1 eV per atom above the lowest, with another gap and another ranking of the magnetic orders. In our tests, r²SCAN's volumes for metals with moments on plutonium ran from 6% too small to 10% too large.", "The ground state's moments on plutonium are the spins alone, without the orbital moments that spin–orbit coupling brings. The real moments on plutonium, and their order, may be quite different, and in many such metals they vanish.", "r²SCAN+rVV10 can give a metal moments that are too large, or that the real one lacks, and can choose the wrong order."], "caution": "The crystal's structure or ground state is in some doubt; see the notes after the results.", "structure": {"cell": {"a": 9.011, "c": 24.18}, "sites": [["K", "3a", 0, 0, 0], ["K", "9e", 0.5, 0, 0], ["Pu", "9d", 0.5, 0, 0.5], ["Hf", "3b", 0, 0, 0.5], ["Te", "6c", 0, 0, 0.24], ["Te", "18h", 0.1551, 0.8449, 0.5692]], "relaxed_in": "r²SCAN+rVV10", "starting_structure": "a calculated one from the Alexandria database"}, "values": {"mean_charges_e": {"K": 0.79, "Pu": 1.54, "Hf": 1.9, "Te": -1.21}, "mean_basin_volumes_Å3": {"K": 22.4, "Pu": 23.9, "Hf": 15.8, "Te": 48.7}}, "ground_state": {"method": "r²SCAN+rVV10", "program": "our DFT code", "energy_above_hull_meV_per_atom": 2, "magnetic_order": "ferromagnetic", "kind_of_order_is_decided_in_this_method": false}, "notes_on_the_results": {"notes": ["The remaining notes are on the crystal's structure and ground state.", "The magnetic order is undecided, since the lowest states are too close to rank with confidence.", "The ground state's Fermi level lies less than 0.1 eV above a gap of about 0.4 eV, with 1 electron between them for every 16 atoms. DFT can miss strong correlation in the 5f bands of plutonium, so the real states at the Fermi level may be quite different.", "Spin–orbit coupling takes the ground state's density of states at the Fermi level from 0.53 to 0.92 per eV per atom. So large a change may come from a sharp peak, and is then unreliable."]}, "run_times": {"this_property": ["Our DFT code, r²SCAN+rVV10 single point with Bader charges (16 atoms, 8×8×8 k-mesh, spin-polarised): 6.4 min on 16 vCPUs (Intel Xeon)."]}}